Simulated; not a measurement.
{"formula": "MgHg2Cd2Se5", "space_group": "I-4m2", "property": "Pockels effect", "method": {"name": "r²SCAN perturbation theory for χ⁽²⁾, the Raman tensors and the Born charges, and r²SCAN+rVV10 finite displacements for the vibrations at Γ, in a clamped cell at 0 K and at low optical frequency", "program": "The DFT code, with our own scripts for combining those by Veithen, Gonze and Ghosez's formula", "known_error": "The error of these figures isn't known, since our tests against measurement counted no such run."}, "notes": ["The values leave out spin–orbit coupling.", "The remaining notes are on the crystal's structure and ground state.", "Without spin–orbit coupling, a narrow gap in r²SCAN+rVV10 of a compound of Sb, Te, Hg or Tl can be too wide as well as too narrow."], "caution": "Some of these results are doubtful; see the notes after them.", "structure": {"cell": {"a": 4.307, "c": 30.334}, "sites": [["Mg", "2a", 0, 0, 0], ["Hg", "4e", 0, 0, 0.1987], ["Cd", "4e", 0, 0, 0.403], ["Se", "2c", 0, 0.5, 0.25], ["Se", "4f", 0, 0.5, 0.0463], ["Se", "4f", 0, 0.5, 0.6473]], "relaxed_in": "r²SCAN+rVV10", "starting_structure": "a calculated one, made by putting other elements into a structure from the Materials Project or the Crystallography Open Database and relaxing it with the learned potential PET-OMat"}, "values": {"largest_r_pm_per_V": null, "largest_n3r_pm_per_V": null, "largest_n3r_over_the_permittivity_along_the_field_pm_per_V": null}, "ground_state": {"method": "r²SCAN+rVV10", "program": "dft", "energy_above_hull_meV_per_atom": 19, "magnetic_order": "none"}, "notes_on_the_results": {"notes": ["This run failed a check, so its figures are only in these notes, as calculated, and aren't given as values. In r²SCAN+rVV10 the least direct gap is only 0.50 eV, under our limit of 0.7 eV, below which a response of third order depends strongly on the gap, and may not be converged.", "The electrons' response keeps r²SCAN's own gap, which is about 0.5 eV on its k-mesh, though a mesh can miss the band edges. The cell is clamped, as above its acoustic resonances, so the part that a piezoelectric strain adds is left out.", "r in pm/V, with its electrons' and its ions' parts in brackets, and x, y and z along a, b and c: r₅₁ = +8.17 (+5.56, +2.61), r₁₃ = +6.72 (+4.94, +1.78), and symmetry gives the rest.", "The largest coefficient for any polarisation of the light and direction of the field is 8.97 pm/V, for light polarised at θ = 51° from z and φ = 0° from x, and a field at θ = 63° from z and φ = 0° from x. The clamped permittivity along that field is 14.0.", "Of that coefficient, taken as positive, the electrons give +6.20 pm/V and the ions +2.76. The ions' largest parts come from the vibrations at 25 cm⁻¹ (+1.35 pm/V, with its kinetic energy 41% on Hg, 30% on Cd and 28% on Se) and 136 cm⁻¹ (+1.15 pm/V, with 77% on Se and 20% on Hg).", "The electrons' refractive index n at low frequency is 2.858 for light polarised across c and 2.694 along it. A field E changes the refractive index n by −n³rE/2.", "The product n³r reaches 196 pm/V, for about the same light and field as r.", "The ratio of n³r to the clamped permittivity along the field reaches 14.6 pm/V, for light polarised at θ = 62° from z and φ = 0° from x, and a field at θ = 39° from z and φ = 0° from x. There n is 2.818, the clamped permittivity is 12.8, and r is 8.36 pm/V, of which the electrons give +5.91 pm/V and the ions +2.45. The ions' largest parts come from the vibrations at 25 cm⁻¹ (+0.82 pm/V, with its kinetic energy 41% on Hg, 30% on Cd and 28% on Se) and 136 cm⁻¹ (+0.70 pm/V, with 77% on Se and 20% on Hg)."]}, "run_times": {"this_property": ["r²SCAN DFPT Raman tensors and χ⁽²⁾ with their ground state (10 atoms, 49 k-points, 200-point k-mesh for the density and further k-points of its own for the field's response): 13 min on 16 vCPUs (AMD EPYC).", "r²SCAN+rVV10 finite-difference Γ-point phonons with their ground state (10 atoms, 144 k-points): 73 s on 16 vCPUs (AMD EPYC).", "r²SCAN DFPT permittivity and Born charges with their ground state (10 atoms, 144 k-points, further k-points of its own for the field's response): 67 s on 16 vCPUs (AMD EPYC).", "Together these used 4.2 vCPU-hours."]}}